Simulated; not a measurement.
{"series": "XPS shifts: single H atoms in oxygen vacancies in amorphous In–Ga–Zn oxide (In:Ga:Zn = 4:2:3)", "what_changes": "the site", "about": "These values are gathered from the members' own records, and the series may have further members that aren't given here. A pair of members is compared in the methods that have both. The methods disagree on it if two put it in opposite orders, each by more than any stated margin, and it's otherwise too close to tell if one is within that margin. Signs are counted likewise. A percentage is null where the mean size is within the margin. Agreement between methods doesn't show that they're right.", "quantities": [{"quantity": "the change from the perfect film in the mean initial-state shift of the O within 4 Å of the defect at charge −1 (with two electrons trapped on metals), in eV", "methods_and_checks": ["Plane-wave PAW DFT in VASP 6.6.1, with the potentials In_d, Ga_d_GW, Zn, O and H, at 450 eV, in a periodic amorphous cell of about 72 metal atoms, made self-consistent at the one k-point (¼, ¼, ¼). Each run begins with a rough one in PBEsol, which in a charged cell gives a BRMIX warning, as it starts from neutral atoms. Every run is a single point at a structure that r²SCAN relaxed in our DFT code, in a cell that a learned potential had quenched. A defect's structure is a minimum from a search about one site. It needn't be the lowest there, nor its charge the stable one. The cell has one defect for about 100 O, and a uniform background cancels any charge. Its O are matched to the perfect film's by the least movement, which also names any vacant site, and a distance from the defect is from the nearest of that site and its H. r²SCAN and LAK are meta-GGAs, and HSE06 is a screened hybrid. A shift is a core electron's binding energy, as XPS sees it, less its element's mean in the perfect cell. An initial-state shift has no hole, and is that of the depth of r²SCAN's 1s level, for the metals too. A shift with the hole comes from the cost in total energy of taking an electron from one atom's O 1s, In 3d, Ga 2p or Zn 2p shell and out of the cell, while the valence electrons relax, without spin, and the atoms and the other core electrons are held. That cost less the 1s level's depth is set against its mean over eight O, or two atoms of that metal, drawn at random from the perfect cell, and the difference is added to the initial-state shift. A defect's cell is aligned with the perfect one on the levels of the half of the atoms that lie furthest from the defect. The atoms described are any hydroxyl's O, the nearest metal to any H on metal and, where electrons are trapped, the nearby metal or pair of metals whose spheres gain most s electrons in r²SCAN. Beside an H, those must also match the metals that hold the electrons in our DFT code. If that leaves no O or no metal, the most changed one is added, which is that within 4 Å whose 1s level the defect moves most, up or down. In, Ga and Zn count as bonded to O within 2.65, 2.35 and 2.5 Å, and to H within 2.45, 2.2 and 2.25, and H to O within 1.3. An initial-state shift can have the wrong sign beside a defect: in our first 450 or so defects, r²SCAN's hole added 0.4 to 1.0 eV at a hydroxyl, and took 0.3 to 1.0 eV from a metal with trapped electrons, 0.2 ± 0.1 from a hydride's metal and 0.1 ± 0.2 from an O beside a vacancy. Beside a charged defect that was alone, with no free carriers, the shifts would be roughly 0.2 eV higher for each positive charge and lower for each negative one, which can be 100% of them, and that isn't added. The few drawn atoms leave the zero of the shifts with a hole unsure by about 0.04 eV, or 8% of a shift of 0.5 eV. In five defects' cells, a cutoff of 600 eV or four k-points moved r²SCAN's shifts by at most 0.01 eV, or 2% of their mean size. Between gases, such shifts were within about 5% of those of PySCF with all electrons, though each metal had only two or three gases. No larger cell was tried, and no second code has repeated a film. Against hydroxyls' measured O 1s shifts in eight crystalline hydroxides and oxyhydroxides, r²SCAN's were 14% (0.16 eV) off on average, mostly too small, which passes our bar of 25%. LAK's and HSE06's were 12% off. In amorphous InGaZnO₄, ZnGa₂O₄ and ZnAl₂O₄, seven separations of O 1s from a metal's line, less the same in that metal's own oxide, were 92% (0.23 eV) off in r²SCAN, which misses that bar, though the sources themselves scatter by 0.1 to 0.3 eV. The shifts of metal–metal bonds in GaSe and InSe had the right sign and were 33% too small, but are too few for a test. No shift at a vacancy or a hydride was checked."], "members": [{"member": "cell 1, site 120", "note": "Its form is of a sort that in HSE06 is almost never as stable as charge +1, except in Ga-rich films with no In."}, {"member": "cell 1, site 121", "note": "Its form lies over another that a wider search found at its site. Its form is of a sort that in HSE06 is almost never as stable as charge +1, except in Ga-rich films with no In.", "r²SCAN": 0.06}, {"member": "cell 1, site 167", "note": "Its form is shallow in r²SCAN, and may ionise in a larger cell. Its form leaves a lasting rearrangement of the film. Its form lies over another that a wider search found at its site. Its form is of a sort that in HSE06 is almost never as stable as charge +1, except in Ga-rich films with no In.", "r²SCAN": -0.04}, {"member": "cell 1, site 167, from a later search", "note": "Its form is shallow in r²SCAN, and may ionise in a larger cell. Its form is of a sort that in HSE06 is almost never as stable as charge +1, except in Ga-rich films with no In.", "r²SCAN": -0.03}, {"member": "cell 2, site 107", "note": "Its form is shallow in r²SCAN, and may ionise in a larger cell. Its form lies over another that a wider search found at its site. Its form is of a sort that in HSE06 is almost never as stable as charge +1, except in Ga-rich films with no In.", "r²SCAN": -0.11}, {"member": "cell 2, site 107, from a later search", "note": "Its form is of a sort that in HSE06 is almost never as stable as charge +1, except in Ga-rich films with no In.", "r²SCAN": -0.09}, {"member": "cell 2, site 113", "note": "Its form is shallow in r²SCAN, and may ionise in a larger cell. Its form is of a sort that in HSE06 is almost never as stable as charge +1, except in Ga-rich films with no In.", "r²SCAN": 0.01}, {"member": "cell 2, site 73", "note": "Its form is shallow in r²SCAN, and may ionise in a larger cell. Its form lies over another that a wider search found at its site. Its form is of a sort that in HSE06 is almost never as stable as charge +1, except in Ga-rich films with no In.", "r²SCAN": 0.05}, {"member": "cell 2, site 73, from a later search", "note": "Its form is of a sort that in HSE06 is almost never as stable as charge +1, except in Ga-rich films with no In.", "r²SCAN": -0.13}, {"member": "cell 3, site 123", "note": "Its form is shallow in r²SCAN, and may ionise in a larger cell. Its form lies over another that a wider search found at its site. Its form is of a sort that in HSE06 is almost never as stable as charge +1, except in Ga-rich films with no In.", "r²SCAN": 0.13}, {"member": "cell 3, site 149", "note": "Its form lies over another that a wider search found at its site. Its form is of a sort that in HSE06 is almost never as stable as charge +1, except in Ga-rich films with no In."}, {"note": "Its form is shallow in r²SCAN, and may ionise in a larger cell. Its form lies over another that a wider search found at its site. Its form is of a sort that in HSE06 is almost never as stable as charge +1, except in Ga-rich films with no In.", "r²SCAN": -0.11}, {"member": "cell 3, site 76", "note": "Its form lies over another that a wider search found at its site. Its form is of a sort that in HSE06 is almost never as stable as charge +1, except in Ga-rich films with no In.", "r²SCAN": -0.09}, {"member": "cell 4, site 127", "note": "Its form is shallow in r²SCAN, and may ionise in a larger cell. Its form lies over another that a wider search found at its site. Its form is of a sort that in HSE06 is almost never as stable as charge +1, except in Ga-rich films with no In.", "r²SCAN": 0.01}, {"member": "cell 4, site 132", "note": "Its form is shallow in r²SCAN, and may ionise in a larger cell. Its form lies over another that a wider search found at its site. Its form is of a sort that in HSE06 is almost never as stable as charge +1, except in Ga-rich films with no In.", "r²SCAN": -0.09}, {"member": "cell 4, site 132, from a later search", "note": "Its form is shallow in r²SCAN, and may ionise in a larger cell. Its form is of a sort that in HSE06 is almost never as stable as charge +1, except in Ga-rich films with no In."}, {"member": "cell 5, site 151", "note": "Its form lies over another that a wider search found at its site. Its form is of a sort that in HSE06 is almost never as stable as charge +1, except in Ga-rich films with no In.", "r²SCAN": -0.08}, {"member": "cell 5, site 72", "note": "Its form is shallow in r²SCAN, and may ionise in a larger cell. Its form is of a sort that in HSE06 is almost never as stable as charge +1, except in Ga-rich films with no In."}, {"member": "cell 5, site 96", "note": "Its form is shallow in r²SCAN, and may ionise in a larger cell. Its form leaves a lasting rearrangement of the film. Its form lies over another that a wider search found at its site. Its form is of a sort that in HSE06 is almost never as stable as charge +1, except in Ga-rich films with no In."}, {"member": "cell 6, site 136", "note": "Its form is shallow in r²SCAN, and may ionise in a larger cell. Its form is of a sort that in HSE06 is almost never as stable as charge +1, except in Ga-rich films with no In.", "r²SCAN": -0.1}, {"member": "cell 6, site 152", "note": "Its form is shallow in r²SCAN, and may ionise in a larger cell. Its form lies over another that a wider search found at its site. Its form is of a sort that in HSE06 is almost never as stable as charge +1, except in Ga-rich films with no In.", "r²SCAN": 0.07}, {"member": "cell 6, site 152, from a later search", "note": "Its form is shallow in r²SCAN, and may ionise in a larger cell. Its form lies over another that a wider search found at its site. Its form is of a sort that in HSE06 is almost never as stable as charge +1, except in Ga-rich films with no In.", "r²SCAN": -0.09}, {"member": "cell 6, site 86", "note": "Its form is shallow in r²SCAN, and may ionise in a larger cell. Its form is of a sort that in HSE06 is almost never as stable as charge +1, except in Ga-rich films with no In.", "r²SCAN": 0.07}]}, {"quantity": "the change from the perfect film in the number of the cell's O with an initial-state shift of over +0.8 eV at charge −1 (with two electrons trapped on metals)", "methods_and_checks": ["Plane-wave PAW DFT in VASP 6.6.1, with the potentials In_d, Ga_d_GW, Zn, O and H, at 450 eV, in a periodic amorphous cell of about 72 metal atoms, made self-consistent at the one k-point (¼, ¼, ¼). Each run begins with a rough one in PBEsol, which in a charged cell gives a BRMIX warning, as it starts from neutral atoms. Every run is a single point at a structure that r²SCAN relaxed in our DFT code, in a cell that a learned potential had quenched. A defect's structure is a minimum from a search about one site. It needn't be the lowest there, nor its charge the stable one. The cell has one defect for about 100 O, and a uniform background cancels any charge. Its O are matched to the perfect film's by the least movement, which also names any vacant site, and a distance from the defect is from the nearest of that site and its H. r²SCAN and LAK are meta-GGAs, and HSE06 is a screened hybrid. A shift is a core electron's binding energy, as XPS sees it, less its element's mean in the perfect cell. An initial-state shift has no hole, and is that of the depth of r²SCAN's 1s level, for the metals too. A shift with the hole comes from the cost in total energy of taking an electron from one atom's O 1s, In 3d, Ga 2p or Zn 2p shell and out of the cell, while the valence electrons relax, without spin, and the atoms and the other core electrons are held. That cost less the 1s level's depth is set against its mean over eight O, or two atoms of that metal, drawn at random from the perfect cell, and the difference is added to the initial-state shift. A defect's cell is aligned with the perfect one on the levels of the half of the atoms that lie furthest from the defect. The atoms described are any hydroxyl's O, the nearest metal to any H on metal and, where electrons are trapped, the nearby metal or pair of metals whose spheres gain most s electrons in r²SCAN. Beside an H, those must also match the metals that hold the electrons in our DFT code. If that leaves no O or no metal, the most changed one is added, which is that within 4 Å whose 1s level the defect moves most, up or down. In, Ga and Zn count as bonded to O within 2.65, 2.35 and 2.5 Å, and to H within 2.45, 2.2 and 2.25, and H to O within 1.3. An initial-state shift can have the wrong sign beside a defect: in our first 450 or so defects, r²SCAN's hole added 0.4 to 1.0 eV at a hydroxyl, and took 0.3 to 1.0 eV from a metal with trapped electrons, 0.2 ± 0.1 from a hydride's metal and 0.1 ± 0.2 from an O beside a vacancy. Beside a charged defect that was alone, with no free carriers, the shifts would be roughly 0.2 eV higher for each positive charge and lower for each negative one, which can be 100% of them, and that isn't added. The few drawn atoms leave the zero of the shifts with a hole unsure by about 0.04 eV, or 8% of a shift of 0.5 eV. In five defects' cells, a cutoff of 600 eV or four k-points moved r²SCAN's shifts by at most 0.01 eV, or 2% of their mean size. Between gases, such shifts were within about 5% of those of PySCF with all electrons, though each metal had only two or three gases. No larger cell was tried, and no second code has repeated a film. Against hydroxyls' measured O 1s shifts in eight crystalline hydroxides and oxyhydroxides, r²SCAN's were 14% (0.16 eV) off on average, mostly too small, which passes our bar of 25%. LAK's and HSE06's were 12% off. In amorphous InGaZnO₄, ZnGa₂O₄ and ZnAl₂O₄, seven separations of O 1s from a metal's line, less the same in that metal's own oxide, were 92% (0.23 eV) off in r²SCAN, which misses that bar, though the sources themselves scatter by 0.1 to 0.3 eV. The shifts of metal–metal bonds in GaSe and InSe had the right sign and were 33% too small, but are too few for a test. No shift at a vacancy or a hydride was checked."], "members": [{"member": "cell 1, site 120", "note": "Its form is of a sort that in HSE06 is almost never as stable as charge +1, except in Ga-rich films with no In.", "r²SCAN": 0.0}, {"member": "cell 1, site 121", "note": "Its form lies over another that a wider search found at its site. Its form is of a sort that in HSE06 is almost never as stable as charge +1, except in Ga-rich films with no In.", "r²SCAN": 0.0}, {"member": "cell 1, site 167", "note": "Its form is shallow in r²SCAN, and may ionise in a larger cell. Its form leaves a lasting rearrangement of the film. Its form lies over another that a wider search found at its site. Its form is of a sort that in HSE06 is almost never as stable as charge +1, except in Ga-rich films with no In.", "r²SCAN": 0.0}, {"member": "cell 1, site 167, from a later search", "note": "Its form is shallow in r²SCAN, and may ionise in a larger cell. Its form is of a sort that in HSE06 is almost never as stable as charge +1, except in Ga-rich films with no In.", "r²SCAN": 0.0}, {"member": "cell 2, site 107", "note": "Its form is shallow in r²SCAN, and may ionise in a larger cell. Its form lies over another that a wider search found at its site. Its form is of a sort that in HSE06 is almost never as stable as charge +1, except in Ga-rich films with no In.", "r²SCAN": -1.0}, {"member": "cell 2, site 107, from a later search", "note": "Its form is of a sort that in HSE06 is almost never as stable as charge +1, except in Ga-rich films with no In.", "r²SCAN": 0.0}, {"member": "cell 2, site 113", "note": "Its form is shallow in r²SCAN, and may ionise in a larger cell. Its form is of a sort that in HSE06 is almost never as stable as charge +1, except in Ga-rich films with no In.", "r²SCAN": -1.0}, {"member": "cell 2, site 73", "note": "Its form is shallow in r²SCAN, and may ionise in a larger cell. Its form lies over another that a wider search found at its site. Its form is of a sort that in HSE06 is almost never as stable as charge +1, except in Ga-rich films with no In.", "r²SCAN": 1.0}, {"member": "cell 2, site 73, from a later search", "note": "Its form is of a sort that in HSE06 is almost never as stable as charge +1, except in Ga-rich films with no In.", "r²SCAN": -1.0}, {"member": "cell 3, site 123", "note": "Its form is shallow in r²SCAN, and may ionise in a larger cell. Its form lies over another that a wider search found at its site. Its form is of a sort that in HSE06 is almost never as stable as charge +1, except in Ga-rich films with no In.", "r²SCAN": -1.0}, {"member": "cell 3, site 149", "note": "Its form lies over another that a wider search found at its site. Its form is of a sort that in HSE06 is almost never as stable as charge +1, except in Ga-rich films with no In.", "r²SCAN": -3.0}, {"note": "Its form is shallow in r²SCAN, and may ionise in a larger cell. Its form lies over another that a wider search found at its site. Its form is of a sort that in HSE06 is almost never as stable as charge +1, except in Ga-rich films with no In.", "r²SCAN": -4.0}, {"member": "cell 3, site 76", "note": "Its form lies over another that a wider search found at its site. Its form is of a sort that in HSE06 is almost never as stable as charge +1, except in Ga-rich films with no In.", "r²SCAN": -1.0}, {"member": "cell 4, site 127", "note": "Its form is shallow in r²SCAN, and may ionise in a larger cell. Its form lies over another that a wider search found at its site. Its form is of a sort that in HSE06 is almost never as stable as charge +1, except in Ga-rich films with no In.", "r²SCAN": -1.0}, {"member": "cell 4, site 132", "note": "Its form is shallow in r²SCAN, and may ionise in a larger cell. Its form lies over another that a wider search found at its site. Its form is of a sort that in HSE06 is almost never as stable as charge +1, except in Ga-rich films with no In.", "r²SCAN": -1.0}, {"member": "cell 4, site 132, from a later search", "note": "Its form is shallow in r²SCAN, and may ionise in a larger cell. Its form is of a sort that in HSE06 is almost never as stable as charge +1, except in Ga-rich films with no In.", "r²SCAN": -1.0}, {"member": "cell 5, site 151", "note": "Its form lies over another that a wider search found at its site. Its form is of a sort that in HSE06 is almost never as stable as charge +1, except in Ga-rich films with no In.", "r²SCAN": -2.0}, {"member": "cell 5, site 72", "note": "Its form is shallow in r²SCAN, and may ionise in a larger cell. Its form is of a sort that in HSE06 is almost never as stable as charge +1, except in Ga-rich films with no In.", "r²SCAN": -2.0}, {"member": "cell 5, site 96", "note": "Its form is shallow in r²SCAN, and may ionise in a larger cell. Its form leaves a lasting rearrangement of the film. Its form lies over another that a wider search found at its site. Its form is of a sort that in HSE06 is almost never as stable as charge +1, except in Ga-rich films with no In.", "r²SCAN": -1.0}, {"member": "cell 6, site 136", "note": "Its form is shallow in r²SCAN, and may ionise in a larger cell. Its form is of a sort that in HSE06 is almost never as stable as charge +1, except in Ga-rich films with no In.", "r²SCAN": 0.0}, {"member": "cell 6, site 152", "note": "Its form is shallow in r²SCAN, and may ionise in a larger cell. Its form lies over another that a wider search found at its site. Its form is of a sort that in HSE06 is almost never as stable as charge +1, except in Ga-rich films with no In.", "r²SCAN": 0.0}, {"member": "cell 6, site 152, from a later search", "note": "Its form is shallow in r²SCAN, and may ionise in a larger cell. Its form lies over another that a wider search found at its site. Its form is of a sort that in HSE06 is almost never as stable as charge +1, except in Ga-rich films with no In.", "r²SCAN": 0.0}, {"member": "cell 6, site 86", "note": "Its form is shallow in r²SCAN, and may ionise in a larger cell. Its form is of a sort that in HSE06 is almost never as stable as charge +1, except in Ga-rich films with no In.", "r²SCAN": 0.0}]}, {"quantity": "the change from the perfect film in the mean initial-state shift of the O within 4 Å of the defect at charge +1, in eV", "methods_and_checks": ["Plane-wave PAW DFT in VASP 6.6.1, with the potentials In_d, Ga_d_GW, Zn, O and H, at 450 eV, in a periodic amorphous cell of about 72 metal atoms, made self-consistent at the one k-point (¼, ¼, ¼). Each run begins with a rough one in PBEsol, which in a charged cell gives a BRMIX warning, as it starts from neutral atoms. Every run is a single point at a structure that r²SCAN relaxed in our DFT code, in a cell that a learned potential had quenched. A defect's structure is a minimum from a search about one site. It needn't be the lowest there, nor its charge the stable one. The cell has one defect for about 100 O, and a uniform background cancels any charge. Its O are matched to the perfect film's by the least movement, which also names any vacant site, and a distance from the defect is from the nearest of that site and its H. r²SCAN and LAK are meta-GGAs, and HSE06 is a screened hybrid. A shift is a core electron's binding energy, as XPS sees it, less its element's mean in the perfect cell. An initial-state shift has no hole, and is that of the depth of r²SCAN's 1s level, for the metals too. A shift with the hole comes from the cost in total energy of taking an electron from one atom's O 1s, In 3d, Ga 2p or Zn 2p shell and out of the cell, while the valence electrons relax, without spin, and the atoms and the other core electrons are held. That cost less the 1s level's depth is set against its mean over eight O, or two atoms of that metal, drawn at random from the perfect cell, and the difference is added to the initial-state shift. A defect's cell is aligned with the perfect one on the levels of the half of the atoms that lie furthest from the defect. The atoms described are any hydroxyl's O, the nearest metal to any H on metal and, where electrons are trapped, the nearby metal or pair of metals whose spheres gain most s electrons in r²SCAN. Beside an H, those must also match the metals that hold the electrons in our DFT code. If that leaves no O or no metal, the most changed one is added, which is that within 4 Å whose 1s level the defect moves most, up or down. In, Ga and Zn count as bonded to O within 2.65, 2.35 and 2.5 Å, and to H within 2.45, 2.2 and 2.25, and H to O within 1.3. An initial-state shift can have the wrong sign beside a defect: in our first 450 or so defects, r²SCAN's hole added 0.4 to 1.0 eV at a hydroxyl, and took 0.3 to 1.0 eV from a metal with trapped electrons, 0.2 ± 0.1 from a hydride's metal and 0.1 ± 0.2 from an O beside a vacancy. Beside a charged defect that was alone, with no free carriers, the shifts would be roughly 0.2 eV higher for each positive charge and lower for each negative one, which can be 100% of them, and that isn't added. The few drawn atoms leave the zero of the shifts with a hole unsure by about 0.04 eV, or 8% of a shift of 0.5 eV. In five defects' cells, a cutoff of 600 eV or four k-points moved r²SCAN's shifts by at most 0.01 eV, or 2% of their mean size. Between gases, such shifts were within about 5% of those of PySCF with all electrons, though each metal had only two or three gases. No larger cell was tried, and no second code has repeated a film. Against hydroxyls' measured O 1s shifts in eight crystalline hydroxides and oxyhydroxides, r²SCAN's were 14% (0.16 eV) off on average, mostly too small, which passes our bar of 25%. LAK's and HSE06's were 12% off. In amorphous InGaZnO₄, ZnGa₂O₄ and ZnAl₂O₄, seven separations of O 1s from a metal's line, less the same in that metal's own oxide, were 92% (0.23 eV) off in r²SCAN, which misses that bar, though the sources themselves scatter by 0.1 to 0.3 eV. The shifts of metal–metal bonds in GaSe and InSe had the right sign and were 33% too small, but are too few for a test. No shift at a vacancy or a hydride was checked."], "members": [{"member": "cell 1, site 120", "note": "Its form leaves a lasting rearrangement of the film.", "r²SCAN": 0.18}, {"member": "cell 1, site 121", "r²SCAN": 0.18}, {"member": "cell 1, site 167", "r²SCAN": -0.11}, {"member": "cell 2, site 107", "note": "Its form leaves a lasting rearrangement of the film.", "r²SCAN": 0.0}, {"member": "cell 2, site 113"}, {"member": "cell 2, site 73", "r²SCAN": 0.11}, {"member": "cell 3, site 123", "r²SCAN": 0.16}, {"member": "cell 3, site 149", "r²SCAN": 0.08}, {"member": "cell 3, site 76"}, {"member": "cell 4, site 127", "r²SCAN": 0.18}, {"member": "cell 4, site 132"}, {"member": "cell 4, site 80", "r²SCAN": 0.08}, {"member": "cell 5, site 151"}, {"member": "cell 5, site 72", "r²SCAN": 0.09}, {"member": "cell 5, site 96"}, {"member": "cell 6, site 136", "r²SCAN": 0.22}, {"member": "cell 6, site 152", "r²SCAN": 0.11}, {"member": "cell 6, site 86", "r²SCAN": 0.11}]}, {"quantity": "the change from the perfect film in the number of the cell's O with an initial-state shift of over +0.8 eV at charge +1", "methods_and_checks": ["Plane-wave PAW DFT in VASP 6.6.1, with the potentials In_d, Ga_d_GW, Zn, O and H, at 450 eV, in a periodic amorphous cell of about 72 metal atoms, made self-consistent at the one k-point (¼, ¼, ¼). Each run begins with a rough one in PBEsol, which in a charged cell gives a BRMIX warning, as it starts from neutral atoms. Every run is a single point at a structure that r²SCAN relaxed in our DFT code, in a cell that a learned potential had quenched. A defect's structure is a minimum from a search about one site. It needn't be the lowest there, nor its charge the stable one. The cell has one defect for about 100 O, and a uniform background cancels any charge. Its O are matched to the perfect film's by the least movement, which also names any vacant site, and a distance from the defect is from the nearest of that site and its H. r²SCAN and LAK are meta-GGAs, and HSE06 is a screened hybrid. A shift is a core electron's binding energy, as XPS sees it, less its element's mean in the perfect cell. An initial-state shift has no hole, and is that of the depth of r²SCAN's 1s level, for the metals too. A shift with the hole comes from the cost in total energy of taking an electron from one atom's O 1s, In 3d, Ga 2p or Zn 2p shell and out of the cell, while the valence electrons relax, without spin, and the atoms and the other core electrons are held. That cost less the 1s level's depth is set against its mean over eight O, or two atoms of that metal, drawn at random from the perfect cell, and the difference is added to the initial-state shift. A defect's cell is aligned with the perfect one on the levels of the half of the atoms that lie furthest from the defect. The atoms described are any hydroxyl's O, the nearest metal to any H on metal and, where electrons are trapped, the nearby metal or pair of metals whose spheres gain most s electrons in r²SCAN. Beside an H, those must also match the metals that hold the electrons in our DFT code. If that leaves no O or no metal, the most changed one is added, which is that within 4 Å whose 1s level the defect moves most, up or down. In, Ga and Zn count as bonded to O within 2.65, 2.35 and 2.5 Å, and to H within 2.45, 2.2 and 2.25, and H to O within 1.3. An initial-state shift can have the wrong sign beside a defect: in our first 450 or so defects, r²SCAN's hole added 0.4 to 1.0 eV at a hydroxyl, and took 0.3 to 1.0 eV from a metal with trapped electrons, 0.2 ± 0.1 from a hydride's metal and 0.1 ± 0.2 from an O beside a vacancy. Beside a charged defect that was alone, with no free carriers, the shifts would be roughly 0.2 eV higher for each positive charge and lower for each negative one, which can be 100% of them, and that isn't added. The few drawn atoms leave the zero of the shifts with a hole unsure by about 0.04 eV, or 8% of a shift of 0.5 eV. In five defects' cells, a cutoff of 600 eV or four k-points moved r²SCAN's shifts by at most 0.01 eV, or 2% of their mean size. Between gases, such shifts were within about 5% of those of PySCF with all electrons, though each metal had only two or three gases. No larger cell was tried, and no second code has repeated a film. Against hydroxyls' measured O 1s shifts in eight crystalline hydroxides and oxyhydroxides, r²SCAN's were 14% (0.16 eV) off on average, mostly too small, which passes our bar of 25%. LAK's and HSE06's were 12% off. In amorphous InGaZnO₄, ZnGa₂O₄ and ZnAl₂O₄, seven separations of O 1s from a metal's line, less the same in that metal's own oxide, were 92% (0.23 eV) off in r²SCAN, which misses that bar, though the sources themselves scatter by 0.1 to 0.3 eV. The shifts of metal–metal bonds in GaSe and InSe had the right sign and were 33% too small, but are too few for a test. No shift at a vacancy or a hydride was checked."], "members": [{"member": "cell 1, site 120", "note": "Its form leaves a lasting rearrangement of the film.", "r²SCAN": 2.0}, {"member": "cell 1, site 121", "r²SCAN": 0.0}, {"member": "cell 1, site 167", "r²SCAN": 1.0}, {"member": "cell 2, site 107", "note": "Its form leaves a lasting rearrangement of the film.", "r²SCAN": 1.0}, {"member": "cell 2, site 113", "r²SCAN": 0.0}, {"member": "cell 2, site 73", "r²SCAN": 0.0}, {"member": "cell 3, site 123", "r²SCAN": 0.0}, {"member": "cell 3, site 149", "r²SCAN": 0.0}, {"member": "cell 3, site 76", "r²SCAN": 1.0}, {"member": "cell 4, site 127", "r²SCAN": 0.0}, {"member": "cell 4, site 132", "r²SCAN": -1.0}, {"member": "cell 4, site 80", "r²SCAN": -1.0}, {"member": "cell 5, site 151", "r²SCAN": -1.0}, {"member": "cell 5, site 72", "r²SCAN": -2.0}, {"member": "cell 5, site 96", "r²SCAN": -2.0}, {"member": "cell 6, site 136", "r²SCAN": 1.0}, {"member": "cell 6, site 152", "r²SCAN": 0.0}, {"member": "cell 6, site 86", "r²SCAN": 0.0}]}, {"quantity": "the Ga 2p shift of the nearest metal to an H on metal at charge −1 (with two electrons trapped on metals), with the hole, in eV", "methods_and_checks": ["Plane-wave PAW DFT in VASP 6.6.1, with the potentials In_d, Ga_d_GW, Zn, O and H, at 450 eV, in a periodic amorphous cell of about 72 metal atoms, made self-consistent at the one k-point (¼, ¼, ¼). Each run begins with a rough one in PBEsol, which in a charged cell gives a BRMIX warning, as it starts from neutral atoms. Every run is a single point at a structure that r²SCAN relaxed in our DFT code, in a cell that a learned potential had quenched. A defect's structure is a minimum from a search about one site. It needn't be the lowest there, nor its charge the stable one. The cell has one defect for about 100 O, and a uniform background cancels any charge. Its O are matched to the perfect film's by the least movement, which also names any vacant site, and a distance from the defect is from the nearest of that site and its H. r²SCAN and LAK are meta-GGAs, and HSE06 is a screened hybrid. A shift is a core electron's binding energy, as XPS sees it, less its element's mean in the perfect cell. An initial-state shift has no hole, and is that of the depth of r²SCAN's 1s level, for the metals too. A shift with the hole comes from the cost in total energy of taking an electron from one atom's O 1s, In 3d, Ga 2p or Zn 2p shell and out of the cell, while the valence electrons relax, without spin, and the atoms and the other core electrons are held. That cost less the 1s level's depth is set against its mean over eight O, or two atoms of that metal, drawn at random from the perfect cell, and the difference is added to the initial-state shift. A defect's cell is aligned with the perfect one on the levels of the half of the atoms that lie furthest from the defect. The atoms described are any hydroxyl's O, the nearest metal to any H on metal and, where electrons are trapped, the nearby metal or pair of metals whose spheres gain most s electrons in r²SCAN. Beside an H, those must also match the metals that hold the electrons in our DFT code. If that leaves no O or no metal, the most changed one is added, which is that within 4 Å whose 1s level the defect moves most, up or down. In, Ga and Zn count as bonded to O within 2.65, 2.35 and 2.5 Å, and to H within 2.45, 2.2 and 2.25, and H to O within 1.3. An initial-state shift can have the wrong sign beside a defect: in our first 450 or so defects, r²SCAN's hole added 0.4 to 1.0 eV at a hydroxyl, and took 0.3 to 1.0 eV from a metal with trapped electrons, 0.2 ± 0.1 from a hydride's metal and 0.1 ± 0.2 from an O beside a vacancy. Beside a charged defect that was alone, with no free carriers, the shifts would be roughly 0.2 eV higher for each positive charge and lower for each negative one, which can be 100% of them, and that isn't added. The few drawn atoms leave the zero of the shifts with a hole unsure by about 0.04 eV, or 8% of a shift of 0.5 eV. In five defects' cells, a cutoff of 600 eV or four k-points moved r²SCAN's shifts by at most 0.01 eV, or 2% of their mean size. Between gases, such shifts were within about 5% of those of PySCF with all electrons, though each metal had only two or three gases. No larger cell was tried, and no second code has repeated a film. Against hydroxyls' measured O 1s shifts in eight crystalline hydroxides and oxyhydroxides, r²SCAN's were 14% (0.16 eV) off on average, mostly too small, which passes our bar of 25%. LAK's and HSE06's were 12% off. In amorphous InGaZnO₄, ZnGa₂O₄ and ZnAl₂O₄, seven separations of O 1s from a metal's line, less the same in that metal's own oxide, were 92% (0.23 eV) off in r²SCAN, which misses that bar, though the sources themselves scatter by 0.1 to 0.3 eV. The shifts of metal–metal bonds in GaSe and InSe had the right sign and were 33% too small, but are too few for a test. No shift at a vacancy or a hydride was checked."], "members": [{"member": "cell 1, site 120, Ga 44 (3 O and 1 H)", "note": "Its form is of a sort that in HSE06 is almost never as stable as charge +1, except in Ga-rich films with no In.", "r²SCAN": 0.07, "LAK": 0.09, "HSE06": 0.06}, {"member": "cell 1, site 121, Ga 37 (3 O and 1 H)", "note": "Its form lies over another that a wider search found at its site. Its form is of a sort that in HSE06 is almost never as stable as charge +1, except in Ga-rich films with no In.", "r²SCAN": -0.08, "LAK": -0.07, "HSE06": -0.1}, {"member": "cell 1, site 167, from a later search, Ga 38 (3 O and 1 H)", "note": "Its form is shallow in r²SCAN, and may ionise in a larger cell. Its form is of a sort that in HSE06 is almost never as stable as charge +1, except in Ga-rich films with no In.", "r²SCAN": 0.17, "LAK": 0.18, "HSE06": 0.17}, {"note": "Its form lies over another that a wider search found at its site. Its form is of a sort that in HSE06 is almost never as stable as charge +1, except in Ga-rich films with no In.", "r²SCAN": 0.21, "LAK": 0.22, "HSE06": 0.22}, {"member": "cell 3, site 76, Ga 34 (5 O and 1 H)", "note": "Its form lies over another that a wider search found at its site. Its form is of a sort that in HSE06 is almost never as stable as charge +1, except in Ga-rich films with no In.", "r²SCAN": -0.55, "LAK": -0.51, "HSE06": -0.57}, {"member": "cell 5, site 96, Ga 39 (4 O and 1 H)", "note": "Its form is shallow in r²SCAN, and may ionise in a larger cell. Its form leaves a lasting rearrangement of the film. Its form lies over another that a wider search found at its site. Its form is of a sort that in HSE06 is almost never as stable as charge +1, except in Ga-rich films with no In.", "r²SCAN": 0.09, "LAK": 0.1, "HSE06": 0.1}, {"member": "cell 6, site 152, Ga 45 (3 O and 1 H)", "note": "Its form is shallow in r²SCAN, and may ionise in a larger cell. Its form lies over another that a wider search found at its site. Its form is of a sort that in HSE06 is almost never as stable as charge +1, except in Ga-rich films with no In.", "r²SCAN": 0.25, "LAK": 0.25, "HSE06": 0.21}, {"member": "cell 6, site 86, Ga 47 (3 O and 1 H)", "note": "Its form is shallow in r²SCAN, and may ionise in a larger cell. Its form is of a sort that in HSE06 is almost never as stable as charge +1, except in Ga-rich films with no In.", "r²SCAN": 0.26, "HSE06": 0.21}]}, {"quantity": "the Ga 2p shift of the nearest metal to an H on metal at charge +1, with the hole, in eV", "methods_and_checks": ["Plane-wave PAW DFT in VASP 6.6.1, with the potentials In_d, Ga_d_GW, Zn, O and H, at 450 eV, in a periodic amorphous cell of about 72 metal atoms, made self-consistent at the one k-point (¼, ¼, ¼). Each run begins with a rough one in PBEsol, which in a charged cell gives a BRMIX warning, as it starts from neutral atoms. Every run is a single point at a structure that r²SCAN relaxed in our DFT code, in a cell that a learned potential had quenched. A defect's structure is a minimum from a search about one site. It needn't be the lowest there, nor its charge the stable one. The cell has one defect for about 100 O, and a uniform background cancels any charge. Its O are matched to the perfect film's by the least movement, which also names any vacant site, and a distance from the defect is from the nearest of that site and its H. r²SCAN and LAK are meta-GGAs, and HSE06 is a screened hybrid. A shift is a core electron's binding energy, as XPS sees it, less its element's mean in the perfect cell. An initial-state shift has no hole, and is that of the depth of r²SCAN's 1s level, for the metals too. A shift with the hole comes from the cost in total energy of taking an electron from one atom's O 1s, In 3d, Ga 2p or Zn 2p shell and out of the cell, while the valence electrons relax, without spin, and the atoms and the other core electrons are held. That cost less the 1s level's depth is set against its mean over eight O, or two atoms of that metal, drawn at random from the perfect cell, and the difference is added to the initial-state shift. A defect's cell is aligned with the perfect one on the levels of the half of the atoms that lie furthest from the defect. The atoms described are any hydroxyl's O, the nearest metal to any H on metal and, where electrons are trapped, the nearby metal or pair of metals whose spheres gain most s electrons in r²SCAN. Beside an H, those must also match the metals that hold the electrons in our DFT code. If that leaves no O or no metal, the most changed one is added, which is that within 4 Å whose 1s level the defect moves most, up or down. In, Ga and Zn count as bonded to O within 2.65, 2.35 and 2.5 Å, and to H within 2.45, 2.2 and 2.25, and H to O within 1.3. An initial-state shift can have the wrong sign beside a defect: in our first 450 or so defects, r²SCAN's hole added 0.4 to 1.0 eV at a hydroxyl, and took 0.3 to 1.0 eV from a metal with trapped electrons, 0.2 ± 0.1 from a hydride's metal and 0.1 ± 0.2 from an O beside a vacancy. Beside a charged defect that was alone, with no free carriers, the shifts would be roughly 0.2 eV higher for each positive charge and lower for each negative one, which can be 100% of them, and that isn't added. The few drawn atoms leave the zero of the shifts with a hole unsure by about 0.04 eV, or 8% of a shift of 0.5 eV. In five defects' cells, a cutoff of 600 eV or four k-points moved r²SCAN's shifts by at most 0.01 eV, or 2% of their mean size. Between gases, such shifts were within about 5% of those of PySCF with all electrons, though each metal had only two or three gases. No larger cell was tried, and no second code has repeated a film. Against hydroxyls' measured O 1s shifts in eight crystalline hydroxides and oxyhydroxides, r²SCAN's were 14% (0.16 eV) off on average, mostly too small, which passes our bar of 25%. LAK's and HSE06's were 12% off. In amorphous InGaZnO₄, ZnGa₂O₄ and ZnAl₂O₄, seven separations of O 1s from a metal's line, less the same in that metal's own oxide, were 92% (0.23 eV) off in r²SCAN, which misses that bar, though the sources themselves scatter by 0.1 to 0.3 eV. The shifts of metal–metal bonds in GaSe and InSe had the right sign and were 33% too small, but are too few for a test. No shift at a vacancy or a hydride was checked."], "members": [{"member": "cell 1, site 120, Ga 44 (3 O and 1 H)", "note": "Its form leaves a lasting rearrangement of the film.", "r²SCAN": 0.35, "LAK": 0.36, "HSE06": 0.36}, {"member": "cell 1, site 121, Ga 46 (3 O and 1 H)", "r²SCAN": 0.23, "LAK": 0.23}, {"member": "cell 1, site 167, Ga 38 (3 O and 1 H)", "r²SCAN": 0.17, "LAK": 0.18}, {"member": "cell 5, site 96, Ga 39 (4 O and 1 H)", "r²SCAN": 0.2, "LAK": 0.23, "HSE06": 0.22}, {"member": "cell 6, site 136, Ga 44 (3 O and 1 H)", "r²SCAN": 0.54, "LAK": 0.55, "HSE06": 0.56}, {"member": "cell 6, site 152, Ga 45 (3 O and 1 H)", "r²SCAN": 0.39, "LAK": 0.38, "HSE06": 0.38}, {"member": "cell 6, site 86, Ga 47 (3 O and 1 H)", "r²SCAN": 0.21, "LAK": 0.22, "HSE06": 0.18}]}, {"quantity": "the In 3d shift of a metal with a share of the trapped electrons at charge −1 (with two electrons trapped on metals), with the hole, in eV", "methods_and_checks": ["Plane-wave PAW DFT in VASP 6.6.1, with the potentials In_d, Ga_d_GW, Zn, O and H, at 450 eV, in a periodic amorphous cell of about 72 metal atoms, made self-consistent at the one k-point (¼, ¼, ¼). Each run begins with a rough one in PBEsol, which in a charged cell gives a BRMIX warning, as it starts from neutral atoms. Every run is a single point at a structure that r²SCAN relaxed in our DFT code, in a cell that a learned potential had quenched. A defect's structure is a minimum from a search about one site. It needn't be the lowest there, nor its charge the stable one. The cell has one defect for about 100 O, and a uniform background cancels any charge. Its O are matched to the perfect film's by the least movement, which also names any vacant site, and a distance from the defect is from the nearest of that site and its H. r²SCAN and LAK are meta-GGAs, and HSE06 is a screened hybrid. A shift is a core electron's binding energy, as XPS sees it, less its element's mean in the perfect cell. An initial-state shift has no hole, and is that of the depth of r²SCAN's 1s level, for the metals too. A shift with the hole comes from the cost in total energy of taking an electron from one atom's O 1s, In 3d, Ga 2p or Zn 2p shell and out of the cell, while the valence electrons relax, without spin, and the atoms and the other core electrons are held. That cost less the 1s level's depth is set against its mean over eight O, or two atoms of that metal, drawn at random from the perfect cell, and the difference is added to the initial-state shift. A defect's cell is aligned with the perfect one on the levels of the half of the atoms that lie furthest from the defect. The atoms described are any hydroxyl's O, the nearest metal to any H on metal and, where electrons are trapped, the nearby metal or pair of metals whose spheres gain most s electrons in r²SCAN. Beside an H, those must also match the metals that hold the electrons in our DFT code. If that leaves no O or no metal, the most changed one is added, which is that within 4 Å whose 1s level the defect moves most, up or down. In, Ga and Zn count as bonded to O within 2.65, 2.35 and 2.5 Å, and to H within 2.45, 2.2 and 2.25, and H to O within 1.3. An initial-state shift can have the wrong sign beside a defect: in our first 450 or so defects, r²SCAN's hole added 0.4 to 1.0 eV at a hydroxyl, and took 0.3 to 1.0 eV from a metal with trapped electrons, 0.2 ± 0.1 from a hydride's metal and 0.1 ± 0.2 from an O beside a vacancy. Beside a charged defect that was alone, with no free carriers, the shifts would be roughly 0.2 eV higher for each positive charge and lower for each negative one, which can be 100% of them, and that isn't added. The few drawn atoms leave the zero of the shifts with a hole unsure by about 0.04 eV, or 8% of a shift of 0.5 eV. In five defects' cells, a cutoff of 600 eV or four k-points moved r²SCAN's shifts by at most 0.01 eV, or 2% of their mean size. Between gases, such shifts were within about 5% of those of PySCF with all electrons, though each metal had only two or three gases. No larger cell was tried, and no second code has repeated a film. Against hydroxyls' measured O 1s shifts in eight crystalline hydroxides and oxyhydroxides, r²SCAN's were 14% (0.16 eV) off on average, mostly too small, which passes our bar of 25%. LAK's and HSE06's were 12% off. In amorphous InGaZnO₄, ZnGa₂O₄ and ZnAl₂O₄, seven separations of O 1s from a metal's line, less the same in that metal's own oxide, were 92% (0.23 eV) off in r²SCAN, which misses that bar, though the sources themselves scatter by 0.1 to 0.3 eV. The shifts of metal–metal bonds in GaSe and InSe had the right sign and were 33% too small, but are too few for a test. No shift at a vacancy or a hydride was checked."], "members": [{"member": "cell 1, site 120, In 26 (3 O)", "note": "Its form is of a sort that in HSE06 is almost never as stable as charge +1, except in Ga-rich films with no In.", "r²SCAN": -0.52, "LAK": -0.54, "HSE06": -0.53}, {"member": "cell 1, site 121, In 15 (4 O)", "note": "Its form lies over another that a wider search found at its site. Its form is of a sort that in HSE06 is almost never as stable as charge +1, except in Ga-rich films with no In.", "r²SCAN": 0.06, "LAK": 0.06, "HSE06": 0.07}, {"member": "cell 1, site 167, from a later search, In 10 (4 O)", "note": "Its form is shallow in r²SCAN, and may ionise in a larger cell. Its form is of a sort that in HSE06 is almost never as stable as charge +1, except in Ga-rich films with no In.", "r²SCAN": -0.16, "LAK": -0.16, "HSE06": -0.17}, {"member": "cell 1, site 167, from a later search, In 27 (5 O)", "note": "Its form is shallow in r²SCAN, and may ionise in a larger cell. Its form is of a sort that in HSE06 is almost never as stable as charge +1, except in Ga-rich films with no In.", "r²SCAN": -0.43, "LAK": -0.43, "HSE06": -0.45}, {"member": "cell 2, site 107, In 17 (4 O)", "note": "Its form is shallow in r²SCAN, and may ionise in a larger cell. Its form lies over another that a wider search found at its site. Its form is of a sort that in HSE06 is almost never as stable as charge +1, except in Ga-rich films with no In.", "r²SCAN": -0.07, "LAK": -0.1, "HSE06": -0.09}, {"member": "cell 2, site 113, In 14 (3 O and 1 H)", "note": "Its form is shallow in r²SCAN, and may ionise in a larger cell. Its form is of a sort that in HSE06 is almost never as stable as charge +1, except in Ga-rich films with no In.", "r²SCAN": -0.39, "LAK": -0.44, "HSE06": -0.41}, {"member": "cell 2, site 113, In 15 (4 O)", "note": "Its form is shallow in r²SCAN, and may ionise in a larger cell. Its form is of a sort that in HSE06 is almost never as stable as charge +1, except in Ga-rich films with no In.", "r²SCAN": -0.39, "LAK": -0.42, "HSE06": -0.42}, {"member": "cell 2, site 73, In 5 (4 O)", "note": "Its form is shallow in r²SCAN, and may ionise in a larger cell. Its form lies over another that a wider search found at its site. Its form is of a sort that in HSE06 is almost never as stable as charge +1, except in Ga-rich films with no In.", "r²SCAN": -0.99, "LAK": -1.05, "HSE06": -1.13}, {"member": "cell 2, site 73, from a later search, In 21 (5 O)", "note": "Its form is of a sort that in HSE06 is almost never as stable as charge +1, except in Ga-rich films with no In.", "r²SCAN": -0.23, "LAK": -0.25, "HSE06": -0.26}, {"member": "cell 2, site 73, from a later search, In 6 (3 O)", "note": "Its form is of a sort that in HSE06 is almost never as stable as charge +1, except in Ga-rich films with no In.", "r²SCAN": -0.26, "HSE06": -0.26}, {"member": "cell 3, site 123, In 5 (3 O)", "note": "Its form is shallow in r²SCAN, and may ionise in a larger cell. Its form lies over another that a wider search found at its site. Its form is of a sort that in HSE06 is almost never as stable as charge +1, except in Ga-rich films with no In.", "LAK": -0.32, "HSE06": -0.38}, {"note": "Its form lies over another that a wider search found at its site. Its form is of a sort that in HSE06 is almost never as stable as charge +1, except in Ga-rich films with no In.", "r²SCAN": -0.49, "LAK": -0.52, "HSE06": -0.52}, {"note": "Its form lies over another that a wider search found at its site. Its form is of a sort that in HSE06 is almost never as stable as charge +1, except in Ga-rich films with no In.", "r²SCAN": -0.42, "LAK": -0.41, "HSE06": -0.43}, {"member": "cell 3, site 76, In 16 (3 O)", "note": "Its form lies over another that a wider search found at its site. Its form is of a sort that in HSE06 is almost never as stable as charge +1, except in Ga-rich films with no In.", "r²SCAN": -0.35, "LAK": -0.38}, {"member": "cell 3, site 76, In 27 (3 O)", "note": "Its form lies over another that a wider search found at its site. Its form is of a sort that in HSE06 is almost never as stable as charge +1, except in Ga-rich films with no In."}, {"member": "cell 4, site 127, In 21 (3 O)", "note": "Its form is shallow in r²SCAN, and may ionise in a larger cell. Its form lies over another that a wider search found at its site. Its form is of a sort that in HSE06 is almost never as stable as charge +1, except in Ga-rich films with no In.", "r²SCAN": -0.79, "LAK": -0.83, "HSE06": -0.87}, {"member": "cell 4, site 132, In 0 (3 O)", "note": "Its form is shallow in r²SCAN, and may ionise in a larger cell. Its form lies over another that a wider search found at its site. Its form is of a sort that in HSE06 is almost never as stable as charge +1, except in Ga-rich films with no In.", "r²SCAN": -0.52, "LAK": -0.51, "HSE06": -0.56}, {"member": "cell 4, site 132, from a later search, In 24 (5 O)", "note": "Its form is shallow in r²SCAN, and may ionise in a larger cell. Its form is of a sort that in HSE06 is almost never as stable as charge +1, except in Ga-rich films with no In.", "r²SCAN": -0.89, "LAK": -0.94, "HSE06": -0.97}, {"member": "cell 4, site 132, from a later search, In 6 (4 O)", "note": "Its form is shallow in r²SCAN, and may ionise in a larger cell. Its form is of a sort that in HSE06 is almost never as stable as charge +1, except in Ga-rich films with no In.", "r²SCAN": -0.84, "LAK": -0.87, "HSE06": -0.93}, {"member": "cell 5, site 151, In 24 (4 O)", "note": "Its form lies over another that a wider search found at its site. Its form is of a sort that in HSE06 is almost never as stable as charge +1, except in Ga-rich films with no In.", "LAK": -0.38, "HSE06": -0.34}, {"member": "cell 5, site 151, In 30 (3 O and 1 H)", "note": "Its form lies over another that a wider search found at its site. Its form is of a sort that in HSE06 is almost never as stable as charge +1, except in Ga-rich films with no In.", "r²SCAN": 0.17}, {"member": "cell 5, site 72, In 1 (3 O and 1 H)", "note": "Its form is shallow in r²SCAN, and may ionise in a larger cell. Its form is of a sort that in HSE06 is almost never as stable as charge +1, except in Ga-rich films with no In.", "r²SCAN": -0.2, "HSE06": -0.21}, {"member": "cell 5, site 72, In 12 (5 O)", "note": "Its form is shallow in r²SCAN, and may ionise in a larger cell. Its form is of a sort that in HSE06 is almost never as stable as charge +1, except in Ga-rich films with no In.", "r²SCAN": -0.76, "LAK": -0.81, "HSE06": -0.83}, {"member": "cell 5, site 96, In 16 (3 O)", "note": "Its form is shallow in r²SCAN, and may ionise in a larger cell. Its form leaves a lasting rearrangement of the film. Its form lies over another that a wider search found at its site. Its form is of a sort that in HSE06 is almost never as stable as charge +1, except in Ga-rich films with no In.", "r²SCAN": -0.57, "LAK": -0.61, "HSE06": -0.62}, {"member": "cell 6, site 136, In 0 (4 O)", "note": "Its form is shallow in r²SCAN, and may ionise in a larger cell. Its form is of a sort that in HSE06 is almost never as stable as charge +1, except in Ga-rich films with no In.", "r²SCAN": -0.41, "LAK": -0.41, "HSE06": -0.46}, {"member": "cell 6, site 152, In 10 (3 O)", "note": "Its form is shallow in r²SCAN, and may ionise in a larger cell. Its form lies over another that a wider search found at its site. Its form is of a sort that in HSE06 is almost never as stable as charge +1, except in Ga-rich films with no In.", "r²SCAN": -0.23, "LAK": -0.23, "HSE06": -0.3}, {"member": "cell 6, site 86, In 24 (4 O)", "note": "Its form is shallow in r²SCAN, and may ionise in a larger cell. Its form is of a sort that in HSE06 is almost never as stable as charge +1, except in Ga-rich films with no In.", "r²SCAN": -0.61, "LAK": -0.63, "HSE06": -0.73}]}, {"quantity": "the O 1s shift of the most changed O within 4 Å at charge −1 (with two electrons trapped on metals), with the hole, in eV", "methods_and_checks": ["Plane-wave PAW DFT in VASP 6.6.1, with the potentials In_d, Ga_d_GW, Zn, O and H, at 450 eV, in a periodic amorphous cell of about 72 metal atoms, made self-consistent at the one k-point (¼, ¼, ¼). Each run begins with a rough one in PBEsol, which in a charged cell gives a BRMIX warning, as it starts from neutral atoms. Every run is a single point at a structure that r²SCAN relaxed in our DFT code, in a cell that a learned potential had quenched. A defect's structure is a minimum from a search about one site. It needn't be the lowest there, nor its charge the stable one. The cell has one defect for about 100 O, and a uniform background cancels any charge. Its O are matched to the perfect film's by the least movement, which also names any vacant site, and a distance from the defect is from the nearest of that site and its H. r²SCAN and LAK are meta-GGAs, and HSE06 is a screened hybrid. A shift is a core electron's binding energy, as XPS sees it, less its element's mean in the perfect cell. An initial-state shift has no hole, and is that of the depth of r²SCAN's 1s level, for the metals too. A shift with the hole comes from the cost in total energy of taking an electron from one atom's O 1s, In 3d, Ga 2p or Zn 2p shell and out of the cell, while the valence electrons relax, without spin, and the atoms and the other core electrons are held. That cost less the 1s level's depth is set against its mean over eight O, or two atoms of that metal, drawn at random from the perfect cell, and the difference is added to the initial-state shift. A defect's cell is aligned with the perfect one on the levels of the half of the atoms that lie furthest from the defect. The atoms described are any hydroxyl's O, the nearest metal to any H on metal and, where electrons are trapped, the nearby metal or pair of metals whose spheres gain most s electrons in r²SCAN. Beside an H, those must also match the metals that hold the electrons in our DFT code. If that leaves no O or no metal, the most changed one is added, which is that within 4 Å whose 1s level the defect moves most, up or down. In, Ga and Zn count as bonded to O within 2.65, 2.35 and 2.5 Å, and to H within 2.45, 2.2 and 2.25, and H to O within 1.3. An initial-state shift can have the wrong sign beside a defect: in our first 450 or so defects, r²SCAN's hole added 0.4 to 1.0 eV at a hydroxyl, and took 0.3 to 1.0 eV from a metal with trapped electrons, 0.2 ± 0.1 from a hydride's metal and 0.1 ± 0.2 from an O beside a vacancy. Beside a charged defect that was alone, with no free carriers, the shifts would be roughly 0.2 eV higher for each positive charge and lower for each negative one, which can be 100% of them, and that isn't added. The few drawn atoms leave the zero of the shifts with a hole unsure by about 0.04 eV, or 8% of a shift of 0.5 eV. In five defects' cells, a cutoff of 600 eV or four k-points moved r²SCAN's shifts by at most 0.01 eV, or 2% of their mean size. Between gases, such shifts were within about 5% of those of PySCF with all electrons, though each metal had only two or three gases. No larger cell was tried, and no second code has repeated a film. Against hydroxyls' measured O 1s shifts in eight crystalline hydroxides and oxyhydroxides, r²SCAN's were 14% (0.16 eV) off on average, mostly too small, which passes our bar of 25%. LAK's and HSE06's were 12% off. In amorphous InGaZnO₄, ZnGa₂O₄ and ZnAl₂O₄, seven separations of O 1s from a metal's line, less the same in that metal's own oxide, were 92% (0.23 eV) off in r²SCAN, which misses that bar, though the sources themselves scatter by 0.1 to 0.3 eV. The shifts of metal–metal bonds in GaSe and InSe had the right sign and were 33% too small, but are too few for a test. No shift at a vacancy or a hydride was checked."], "members": [{"member": "cell 1, site 120, O 163 (GaZn2)", "note": "Its form is of a sort that in HSE06 is almost never as stable as charge +1, except in Ga-rich films with no In.", "r²SCAN": -0.38, "LAK": -0.39, "HSE06": -0.4}, {"member": "cell 1, site 121, O 165 (In3Ga)", "note": "Its form lies over another that a wider search found at its site. Its form is of a sort that in HSE06 is almost never as stable as charge +1, except in Ga-rich films with no In.", "r²SCAN": -0.2, "LAK": -0.22}, {"member": "cell 1, site 167, O 88 (In3)", "note": "Its form is shallow in r²SCAN, and may ionise in a larger cell. Its form leaves a lasting rearrangement of the film. Its form lies over another that a wider search found at its site. Its form is of a sort that in HSE06 is almost never as stable as charge +1, except in Ga-rich films with no In.", "r²SCAN": -0.63, "LAK": -0.62, "HSE06": -0.6}, {"member": "cell 1, site 167, from a later search, O 105 (Ga2Zn)", "note": "Its form is shallow in r²SCAN, and may ionise in a larger cell. Its form is of a sort that in HSE06 is almost never as stable as charge +1, except in Ga-rich films with no In.", "r²SCAN": 0.38, "LAK": 0.37, "HSE06": 0.38}, {"member": "cell 2, site 107, O 101 (InGaZn)", "note": "Its form is shallow in r²SCAN, and may ionise in a larger cell. Its form lies over another that a wider search found at its site. Its form is of a sort that in HSE06 is almost never as stable as charge +1, except in Ga-rich films with no In.", "r²SCAN": -0.37, "LAK": -0.39, "HSE06": -0.38}, {"member": "cell 2, site 107, from a later search, O 163 (In2Ga)", "note": "Its form is of a sort that in HSE06 is almost never as stable as charge +1, except in Ga-rich films with no In.", "r²SCAN": -0.37, "LAK": -0.34, "HSE06": -0.36}, {"member": "cell 2, site 113, O 112 (In2Ga)", "note": "Its form is shallow in r²SCAN, and may ionise in a larger cell. Its form is of a sort that in HSE06 is almost never as stable as charge +1, except in Ga-rich films with no In.", "r²SCAN": -0.25, "LAK": -0.25, "HSE06": -0.25}, {"member": "cell 2, site 73, O 83 (In2Zn)", "note": "Its form is shallow in r²SCAN, and may ionise in a larger cell. Its form lies over another that a wider search found at its site. Its form is of a sort that in HSE06 is almost never as stable as charge +1, except in Ga-rich films with no In.", "r²SCAN": -1.16, "LAK": -1.21, "HSE06": -1.28}, {"member": "cell 2, site 73, from a later search, O 165 (InGaZn)", "note": "Its form is of a sort that in HSE06 is almost never as stable as charge +1, except in Ga-rich films with no In.", "r²SCAN": -0.32, "LAK": -0.32, "HSE06": -0.36}, {"member": "cell 3, site 123, O 101 (In2Zn2)", "note": "Its form is shallow in r²SCAN, and may ionise in a larger cell. Its form lies over another that a wider search found at its site. Its form is of a sort that in HSE06 is almost never as stable as charge +1, except in Ga-rich films with no In.", "r²SCAN": -0.51, "LAK": -0.53, "HSE06": -0.54}, {"note": "Its form lies over another that a wider search found at its site. Its form is of a sort that in HSE06 is almost never as stable as charge +1, except in Ga-rich films with no In.", "r²SCAN": -0.63, "LAK": -0.7, "HSE06": -0.69}, {"note": "Its form is shallow in r²SCAN, and may ionise in a larger cell. Its form lies over another that a wider search found at its site. Its form is of a sort that in HSE06 is almost never as stable as charge +1, except in Ga-rich films with no In.", "LAK": 0.1, "HSE06": 0.1}, {"member": "cell 3, site 76, O 101 (In2GaZn)", "note": "Its form lies over another that a wider search found at its site. Its form is of a sort that in HSE06 is almost never as stable as charge +1, except in Ga-rich films with no In.", "r²SCAN": -0.5, "LAK": -0.51, "HSE06": -0.52}, {"member": "cell 4, site 127, O 154 (InGaZn)", "note": "Its form is shallow in r²SCAN, and may ionise in a larger cell. Its form lies over another that a wider search found at its site. Its form is of a sort that in HSE06 is almost never as stable as charge +1, except in Ga-rich films with no In.", "r²SCAN": -0.76, "LAK": -0.79, "HSE06": -0.81}, {"member": "cell 4, site 132, O 121 (In3)", "note": "Its form is shallow in r²SCAN, and may ionise in a larger cell. Its form lies over another that a wider search found at its site. Its form is of a sort that in HSE06 is almost never as stable as charge +1, except in Ga-rich films with no In.", "r²SCAN": -1.69, "LAK": -1.75, "HSE06": -1.75}, {"member": "cell 4, site 132, from a later search, O 92 (In3)", "note": "Its form is shallow in r²SCAN, and may ionise in a larger cell. Its form is of a sort that in HSE06 is almost never as stable as charge +1, except in Ga-rich films with no In.", "r²SCAN": -1.25, "LAK": -1.27, "HSE06": -1.3}, {"member": "cell 5, site 151, O 118 (In2GaZn)", "note": "Its form lies over another that a wider search found at its site. Its form is of a sort that in HSE06 is almost never as stable as charge +1, except in Ga-rich films with no In.", "r²SCAN": -0.22, "LAK": -0.23, "HSE06": -0.23}, {"member": "cell 5, site 72, O 124 (In3)", "note": "Its form is shallow in r²SCAN, and may ionise in a larger cell. Its form is of a sort that in HSE06 is almost never as stable as charge +1, except in Ga-rich films with no In.", "r²SCAN": -0.86, "LAK": -0.89, "HSE06": -0.89}, {"member": "cell 5, site 96, O 166 (InZn2)", "note": "Its form is shallow in r²SCAN, and may ionise in a larger cell. Its form leaves a lasting rearrangement of the film. Its form lies over another that a wider search found at its site. Its form is of a sort that in HSE06 is almost never as stable as charge +1, except in Ga-rich films with no In.", "r²SCAN": -1.24, "LAK": -1.28, "HSE06": -1.31}, {"member": "cell 6, site 136, O 91 (InGaZn2)", "note": "Its form is shallow in r²SCAN, and may ionise in a larger cell. Its form is of a sort that in HSE06 is almost never as stable as charge +1, except in Ga-rich films with no In.", "HSE06": -0.17}, {"member": "cell 6, site 152, O 153 (InGa2Zn)", "note": "Its form is shallow in r²SCAN, and may ionise in a larger cell. Its form lies over another that a wider search found at its site. Its form is of a sort that in HSE06 is almost never as stable as charge +1, except in Ga-rich films with no In.", "r²SCAN": 0.6, "LAK": 0.6, "HSE06": 0.59}, {"member": "cell 6, site 152, from a later search, O 98 (In3)", "note": "Its form is shallow in r²SCAN, and may ionise in a larger cell. Its form lies over another that a wider search found at its site. Its form is of a sort that in HSE06 is almost never as stable as charge +1, except in Ga-rich films with no In.", "HSE06": -0.26}, {"member": "cell 6, site 86, O 141 (GaZn2)", "note": "Its form is shallow in r²SCAN, and may ionise in a larger cell. Its form is of a sort that in HSE06 is almost never as stable as charge +1, except in Ga-rich films with no In.", "r²SCAN": -0.45, "LAK": -0.48, "HSE06": -0.51}]}, {"quantity": "the O 1s shift of the most changed O within 4 Å at charge +1, with the hole, in eV", "methods_and_checks": ["Plane-wave PAW DFT in VASP 6.6.1, with the potentials In_d, Ga_d_GW, Zn, O and H, at 450 eV, in a periodic amorphous cell of about 72 metal atoms, made self-consistent at the one k-point (¼, ¼, ¼). Each run begins with a rough one in PBEsol, which in a charged cell gives a BRMIX warning, as it starts from neutral atoms. Every run is a single point at a structure that r²SCAN relaxed in our DFT code, in a cell that a learned potential had quenched. A defect's structure is a minimum from a search about one site. It needn't be the lowest there, nor its charge the stable one. The cell has one defect for about 100 O, and a uniform background cancels any charge. Its O are matched to the perfect film's by the least movement, which also names any vacant site, and a distance from the defect is from the nearest of that site and its H. r²SCAN and LAK are meta-GGAs, and HSE06 is a screened hybrid. A shift is a core electron's binding energy, as XPS sees it, less its element's mean in the perfect cell. An initial-state shift has no hole, and is that of the depth of r²SCAN's 1s level, for the metals too. A shift with the hole comes from the cost in total energy of taking an electron from one atom's O 1s, In 3d, Ga 2p or Zn 2p shell and out of the cell, while the valence electrons relax, without spin, and the atoms and the other core electrons are held. That cost less the 1s level's depth is set against its mean over eight O, or two atoms of that metal, drawn at random from the perfect cell, and the difference is added to the initial-state shift. A defect's cell is aligned with the perfect one on the levels of the half of the atoms that lie furthest from the defect. The atoms described are any hydroxyl's O, the nearest metal to any H on metal and, where electrons are trapped, the nearby metal or pair of metals whose spheres gain most s electrons in r²SCAN. Beside an H, those must also match the metals that hold the electrons in our DFT code. If that leaves no O or no metal, the most changed one is added, which is that within 4 Å whose 1s level the defect moves most, up or down. In, Ga and Zn count as bonded to O within 2.65, 2.35 and 2.5 Å, and to H within 2.45, 2.2 and 2.25, and H to O within 1.3. An initial-state shift can have the wrong sign beside a defect: in our first 450 or so defects, r²SCAN's hole added 0.4 to 1.0 eV at a hydroxyl, and took 0.3 to 1.0 eV from a metal with trapped electrons, 0.2 ± 0.1 from a hydride's metal and 0.1 ± 0.2 from an O beside a vacancy. Beside a charged defect that was alone, with no free carriers, the shifts would be roughly 0.2 eV higher for each positive charge and lower for each negative one, which can be 100% of them, and that isn't added. The few drawn atoms leave the zero of the shifts with a hole unsure by about 0.04 eV, or 8% of a shift of 0.5 eV. In five defects' cells, a cutoff of 600 eV or four k-points moved r²SCAN's shifts by at most 0.01 eV, or 2% of their mean size. Between gases, such shifts were within about 5% of those of PySCF with all electrons, though each metal had only two or three gases. No larger cell was tried, and no second code has repeated a film. Against hydroxyls' measured O 1s shifts in eight crystalline hydroxides and oxyhydroxides, r²SCAN's were 14% (0.16 eV) off on average, mostly too small, which passes our bar of 25%. LAK's and HSE06's were 12% off. In amorphous InGaZnO₄, ZnGa₂O₄ and ZnAl₂O₄, seven separations of O 1s from a metal's line, less the same in that metal's own oxide, were 92% (0.23 eV) off in r²SCAN, which misses that bar, though the sources themselves scatter by 0.1 to 0.3 eV. The shifts of metal–metal bonds in GaSe and InSe had the right sign and were 33% too small, but are too few for a test. No shift at a vacancy or a hydride was checked."], "members": [{"member": "cell 1, site 120, O 93 (In4)", "note": "Its form leaves a lasting rearrangement of the film.", "r²SCAN": 0.26, "LAK": 0.3, "HSE06": 0.32}, {"member": "cell 1, site 121, O 125 (InGaZn)", "r²SCAN": 0.32, "LAK": 0.34}, {"member": "cell 1, site 167, O 160 (In2Zn)", "r²SCAN": -0.36, "LAK": -0.35, "HSE06": -0.35}, {"member": "cell 2, site 107, O 163 (In2Ga)", "note": "Its form leaves a lasting rearrangement of the film.", "HSE06": -0.25}, {"member": "cell 2, site 113, O 94 (In2Ga2)", "r²SCAN": 0.54, "LAK": 0.56, "HSE06": 0.57}, {"member": "cell 2, site 73, O 92 (GaZn3)", "r²SCAN": 0.53, "LAK": 0.53, "HSE06": 0.52}, {"member": "cell 3, site 123, O 128 (In4)", "r²SCAN": -0.18, "LAK": -0.16, "HSE06": -0.17}, {"HSE06": -0.1}, {"r²SCAN": -0.05, "LAK": -0.05, "HSE06": -0.05}, {"member": "cell 4, site 132, O 92 (In3Zn)", "LAK": -0.17, "HSE06": -0.17}, {"member": "cell 4, site 80, O 127 (GaZn2)", "r²SCAN": -0.08, "LAK": -0.06}, {"member": "cell 5, site 151, O 160 (In2Zn2)", "r²SCAN": 0.6, "LAK": 0.59, "HSE06": 0.63}, {"member": "cell 5, site 72, O 142 (InGaZn2)", "r²SCAN": 0.71, "LAK": 0.72, "HSE06": 0.74}, {"member": "cell 5, site 96, O 154 (In2GaZn)", "r²SCAN": 0.18, "LAK": 0.16, "HSE06": 0.2}, {"member": "cell 6, site 136, O 113 (InZn3)", "r²SCAN": 0.13, "LAK": 0.09, "HSE06": 0.1}, {"member": "cell 6, site 152, O 153 (InGa2Zn)", "r²SCAN": 0.74, "LAK": 0.75, "HSE06": 0.75}, {"member": "cell 6, site 86, O 76 (In2GaZn)", "r²SCAN": 0.49, "LAK": 0.48, "HSE06": 0.51}]}, {"quantity": "the Zn 2p shift of a metal with a share of the trapped electrons at charge −1 (with two electrons trapped on metals), with the hole, in eV", "methods_and_checks": ["Plane-wave PAW DFT in VASP 6.6.1, with the potentials In_d, Ga_d_GW, Zn, O and H, at 450 eV, in a periodic amorphous cell of about 72 metal atoms, made self-consistent at the one k-point (¼, ¼, ¼). Each run begins with a rough one in PBEsol, which in a charged cell gives a BRMIX warning, as it starts from neutral atoms. Every run is a single point at a structure that r²SCAN relaxed in our DFT code, in a cell that a learned potential had quenched. A defect's structure is a minimum from a search about one site. It needn't be the lowest there, nor its charge the stable one. The cell has one defect for about 100 O, and a uniform background cancels any charge. Its O are matched to the perfect film's by the least movement, which also names any vacant site, and a distance from the defect is from the nearest of that site and its H. r²SCAN and LAK are meta-GGAs, and HSE06 is a screened hybrid. A shift is a core electron's binding energy, as XPS sees it, less its element's mean in the perfect cell. An initial-state shift has no hole, and is that of the depth of r²SCAN's 1s level, for the metals too. A shift with the hole comes from the cost in total energy of taking an electron from one atom's O 1s, In 3d, Ga 2p or Zn 2p shell and out of the cell, while the valence electrons relax, without spin, and the atoms and the other core electrons are held. That cost less the 1s level's depth is set against its mean over eight O, or two atoms of that metal, drawn at random from the perfect cell, and the difference is added to the initial-state shift. A defect's cell is aligned with the perfect one on the levels of the half of the atoms that lie furthest from the defect. The atoms described are any hydroxyl's O, the nearest metal to any H on metal and, where electrons are trapped, the nearby metal or pair of metals whose spheres gain most s electrons in r²SCAN. Beside an H, those must also match the metals that hold the electrons in our DFT code. If that leaves no O or no metal, the most changed one is added, which is that within 4 Å whose 1s level the defect moves most, up or down. In, Ga and Zn count as bonded to O within 2.65, 2.35 and 2.5 Å, and to H within 2.45, 2.2 and 2.25, and H to O within 1.3. An initial-state shift can have the wrong sign beside a defect: in our first 450 or so defects, r²SCAN's hole added 0.4 to 1.0 eV at a hydroxyl, and took 0.3 to 1.0 eV from a metal with trapped electrons, 0.2 ± 0.1 from a hydride's metal and 0.1 ± 0.2 from an O beside a vacancy. Beside a charged defect that was alone, with no free carriers, the shifts would be roughly 0.2 eV higher for each positive charge and lower for each negative one, which can be 100% of them, and that isn't added. The few drawn atoms leave the zero of the shifts with a hole unsure by about 0.04 eV, or 8% of a shift of 0.5 eV. In five defects' cells, a cutoff of 600 eV or four k-points moved r²SCAN's shifts by at most 0.01 eV, or 2% of their mean size. Between gases, such shifts were within about 5% of those of PySCF with all electrons, though each metal had only two or three gases. No larger cell was tried, and no second code has repeated a film. Against hydroxyls' measured O 1s shifts in eight crystalline hydroxides and oxyhydroxides, r²SCAN's were 14% (0.16 eV) off on average, mostly too small, which passes our bar of 25%. LAK's and HSE06's were 12% off. In amorphous InGaZnO₄, ZnGa₂O₄ and ZnAl₂O₄, seven separations of O 1s from a metal's line, less the same in that metal's own oxide, were 92% (0.23 eV) off in r²SCAN, which misses that bar, though the sources themselves scatter by 0.1 to 0.3 eV. The shifts of metal–metal bonds in GaSe and InSe had the right sign and were 33% too small, but are too few for a test. No shift at a vacancy or a hydride was checked."], "members": [{"member": "cell 1, site 120, Zn 70 (3 O)", "note": "Its form is of a sort that in HSE06 is almost never as stable as charge +1, except in Ga-rich films with no In.", "r²SCAN": -0.13, "LAK": -0.18, "HSE06": -0.18}, {"member": "cell 2, site 107, Zn 51 (3 O)", "note": "Its form is shallow in r²SCAN, and may ionise in a larger cell. Its form lies over another that a wider search found at its site. Its form is of a sort that in HSE06 is almost never as stable as charge +1, except in Ga-rich films with no In.", "r²SCAN": 0.18, "HSE06": 0.13}, {"member": "cell 2, site 73, Zn 65 (3 O)", "note": "Its form is shallow in r²SCAN, and may ionise in a larger cell. Its form lies over another that a wider search found at its site. Its form is of a sort that in HSE06 is almost never as stable as charge +1, except in Ga-rich films with no In.", "r²SCAN": -0.31, "LAK": -0.39, "HSE06": -0.43}, {"member": "cell 4, site 127, Zn 59 (3 O)", "note": "Its form is shallow in r²SCAN, and may ionise in a larger cell. Its form lies over another that a wider search found at its site. Its form is of a sort that in HSE06 is almost never as stable as charge +1, except in Ga-rich films with no In.", "r²SCAN": -0.21}, {"member": "cell 6, site 152, from a later search, Zn 59 (2 O and 1 H)", "note": "Its form is shallow in r²SCAN, and may ionise in a larger cell. Its form lies over another that a wider search found at its site. Its form is of a sort that in HSE06 is almost never as stable as charge +1, except in Ga-rich films with no In.", "LAK": 0.07, "HSE06": 0.1}]}, {"quantity": "the Ga 2p shift of a metal with a share of the trapped electrons at charge −1 (with two electrons trapped on metals), with the hole, in eV", "methods_and_checks": ["Plane-wave PAW DFT in VASP 6.6.1, with the potentials In_d, Ga_d_GW, Zn, O and H, at 450 eV, in a periodic amorphous cell of about 72 metal atoms, made self-consistent at the one k-point (¼, ¼, ¼). Each run begins with a rough one in PBEsol, which in a charged cell gives a BRMIX warning, as it starts from neutral atoms. Every run is a single point at a structure that r²SCAN relaxed in our DFT code, in a cell that a learned potential had quenched. A defect's structure is a minimum from a search about one site. It needn't be the lowest there, nor its charge the stable one. The cell has one defect for about 100 O, and a uniform background cancels any charge. Its O are matched to the perfect film's by the least movement, which also names any vacant site, and a distance from the defect is from the nearest of that site and its H. r²SCAN and LAK are meta-GGAs, and HSE06 is a screened hybrid. A shift is a core electron's binding energy, as XPS sees it, less its element's mean in the perfect cell. An initial-state shift has no hole, and is that of the depth of r²SCAN's 1s level, for the metals too. A shift with the hole comes from the cost in total energy of taking an electron from one atom's O 1s, In 3d, Ga 2p or Zn 2p shell and out of the cell, while the valence electrons relax, without spin, and the atoms and the other core electrons are held. That cost less the 1s level's depth is set against its mean over eight O, or two atoms of that metal, drawn at random from the perfect cell, and the difference is added to the initial-state shift. A defect's cell is aligned with the perfect one on the levels of the half of the atoms that lie furthest from the defect. The atoms described are any hydroxyl's O, the nearest metal to any H on metal and, where electrons are trapped, the nearby metal or pair of metals whose spheres gain most s electrons in r²SCAN. Beside an H, those must also match the metals that hold the electrons in our DFT code. If that leaves no O or no metal, the most changed one is added, which is that within 4 Å whose 1s level the defect moves most, up or down. In, Ga and Zn count as bonded to O within 2.65, 2.35 and 2.5 Å, and to H within 2.45, 2.2 and 2.25, and H to O within 1.3. An initial-state shift can have the wrong sign beside a defect: in our first 450 or so defects, r²SCAN's hole added 0.4 to 1.0 eV at a hydroxyl, and took 0.3 to 1.0 eV from a metal with trapped electrons, 0.2 ± 0.1 from a hydride's metal and 0.1 ± 0.2 from an O beside a vacancy. Beside a charged defect that was alone, with no free carriers, the shifts would be roughly 0.2 eV higher for each positive charge and lower for each negative one, which can be 100% of them, and that isn't added. The few drawn atoms leave the zero of the shifts with a hole unsure by about 0.04 eV, or 8% of a shift of 0.5 eV. In five defects' cells, a cutoff of 600 eV or four k-points moved r²SCAN's shifts by at most 0.01 eV, or 2% of their mean size. Between gases, such shifts were within about 5% of those of PySCF with all electrons, though each metal had only two or three gases. No larger cell was tried, and no second code has repeated a film. Against hydroxyls' measured O 1s shifts in eight crystalline hydroxides and oxyhydroxides, r²SCAN's were 14% (0.16 eV) off on average, mostly too small, which passes our bar of 25%. LAK's and HSE06's were 12% off. In amorphous InGaZnO₄, ZnGa₂O₄ and ZnAl₂O₄, seven separations of O 1s from a metal's line, less the same in that metal's own oxide, were 92% (0.23 eV) off in r²SCAN, which misses that bar, though the sources themselves scatter by 0.1 to 0.3 eV. The shifts of metal–metal bonds in GaSe and InSe had the right sign and were 33% too small, but are too few for a test. No shift at a vacancy or a hydride was checked."], "members": [{"member": "cell 1, site 167, Ga 38 (3 O)", "note": "Its form is shallow in r²SCAN, and may ionise in a larger cell. Its form leaves a lasting rearrangement of the film. Its form lies over another that a wider search found at its site. Its form is of a sort that in HSE06 is almost never as stable as charge +1, except in Ga-rich films with no In.", "r²SCAN": -0.55, "LAK": -0.58, "HSE06": -0.65}, {"member": "cell 2, site 107, from a later search, Ga 42 (3 O)", "note": "Its form is of a sort that in HSE06 is almost never as stable as charge +1, except in Ga-rich films with no In.", "r²SCAN": -0.21, "LAK": -0.21}, {"note": "Its form is shallow in r²SCAN, and may ionise in a larger cell. Its form lies over another that a wider search found at its site. Its form is of a sort that in HSE06 is almost never as stable as charge +1, except in Ga-rich films with no In.", "r²SCAN": -0.54, "LAK": -0.53, "HSE06": -0.57}, {"member": "cell 5, site 96, Ga 45 (3 O)", "note": "Its form is shallow in r²SCAN, and may ionise in a larger cell. Its form leaves a lasting rearrangement of the film. Its form lies over another that a wider search found at its site. Its form is of a sort that in HSE06 is almost never as stable as charge +1, except in Ga-rich films with no In.", "r²SCAN": -0.62, "LAK": -0.68, "HSE06": -0.65}, {"member": "cell 6, site 152, from a later search, Ga 45 (3 O)", "note": "Its form is shallow in r²SCAN, and may ionise in a larger cell. Its form lies over another that a wider search found at its site. Its form is of a sort that in HSE06 is almost never as stable as charge +1, except in Ga-rich films with no In.", "r²SCAN": -0.58, "LAK": -0.58, "HSE06": -0.64}]}, {"quantity": "the In 3d shift of the nearest metal to an H on metal at charge −1 (with two electrons trapped on metals), with the hole, in eV", "methods_and_checks": ["Plane-wave PAW DFT in VASP 6.6.1, with the potentials In_d, Ga_d_GW, Zn, O and H, at 450 eV, in a periodic amorphous cell of about 72 metal atoms, made self-consistent at the one k-point (¼, ¼, ¼). Each run begins with a rough one in PBEsol, which in a charged cell gives a BRMIX warning, as it starts from neutral atoms. Every run is a single point at a structure that r²SCAN relaxed in our DFT code, in a cell that a learned potential had quenched. A defect's structure is a minimum from a search about one site. It needn't be the lowest there, nor its charge the stable one. The cell has one defect for about 100 O, and a uniform background cancels any charge. Its O are matched to the perfect film's by the least movement, which also names any vacant site, and a distance from the defect is from the nearest of that site and its H. r²SCAN and LAK are meta-GGAs, and HSE06 is a screened hybrid. A shift is a core electron's binding energy, as XPS sees it, less its element's mean in the perfect cell. An initial-state shift has no hole, and is that of the depth of r²SCAN's 1s level, for the metals too. A shift with the hole comes from the cost in total energy of taking an electron from one atom's O 1s, In 3d, Ga 2p or Zn 2p shell and out of the cell, while the valence electrons relax, without spin, and the atoms and the other core electrons are held. That cost less the 1s level's depth is set against its mean over eight O, or two atoms of that metal, drawn at random from the perfect cell, and the difference is added to the initial-state shift. A defect's cell is aligned with the perfect one on the levels of the half of the atoms that lie furthest from the defect. The atoms described are any hydroxyl's O, the nearest metal to any H on metal and, where electrons are trapped, the nearby metal or pair of metals whose spheres gain most s electrons in r²SCAN. Beside an H, those must also match the metals that hold the electrons in our DFT code. If that leaves no O or no metal, the most changed one is added, which is that within 4 Å whose 1s level the defect moves most, up or down. In, Ga and Zn count as bonded to O within 2.65, 2.35 and 2.5 Å, and to H within 2.45, 2.2 and 2.25, and H to O within 1.3. An initial-state shift can have the wrong sign beside a defect: in our first 450 or so defects, r²SCAN's hole added 0.4 to 1.0 eV at a hydroxyl, and took 0.3 to 1.0 eV from a metal with trapped electrons, 0.2 ± 0.1 from a hydride's metal and 0.1 ± 0.2 from an O beside a vacancy. Beside a charged defect that was alone, with no free carriers, the shifts would be roughly 0.2 eV higher for each positive charge and lower for each negative one, which can be 100% of them, and that isn't added. The few drawn atoms leave the zero of the shifts with a hole unsure by about 0.04 eV, or 8% of a shift of 0.5 eV. In five defects' cells, a cutoff of 600 eV or four k-points moved r²SCAN's shifts by at most 0.01 eV, or 2% of their mean size. Between gases, such shifts were within about 5% of those of PySCF with all electrons, though each metal had only two or three gases. No larger cell was tried, and no second code has repeated a film. Against hydroxyls' measured O 1s shifts in eight crystalline hydroxides and oxyhydroxides, r²SCAN's were 14% (0.16 eV) off on average, mostly too small, which passes our bar of 25%. LAK's and HSE06's were 12% off. In amorphous InGaZnO₄, ZnGa₂O₄ and ZnAl₂O₄, seven separations of O 1s from a metal's line, less the same in that metal's own oxide, were 92% (0.23 eV) off in r²SCAN, which misses that bar, though the sources themselves scatter by 0.1 to 0.3 eV. The shifts of metal–metal bonds in GaSe and InSe had the right sign and were 33% too small, but are too few for a test. No shift at a vacancy or a hydride was checked."], "members": [{"member": "cell 1, site 167, In 27 (6 O and 1 H)", "note": "Its form is shallow in r²SCAN, and may ionise in a larger cell. Its form leaves a lasting rearrangement of the film. Its form lies over another that a wider search found at its site. Its form is of a sort that in HSE06 is almost never as stable as charge +1, except in Ga-rich films with no In.", "LAK": 0.3}, {"member": "cell 2, site 107, from a later search, In 18 (4 O and 1 H)", "note": "Its form is of a sort that in HSE06 is almost never as stable as charge +1, except in Ga-rich films with no In.", "r²SCAN": 0.1, "LAK": 0.08, "HSE06": 0.1}, {"member": "cell 2, site 113, In 3 (5 O and 1 H)", "note": "Its form is shallow in r²SCAN, and may ionise in a larger cell. Its form is of a sort that in HSE06 is almost never as stable as charge +1, except in Ga-rich films with no In.", "r²SCAN": -0.03, "LAK": -0.04, "HSE06": -0.03}, {"member": "cell 2, site 73, In 6 (3 O and 1 H)", "note": "Its form is shallow in r²SCAN, and may ionise in a larger cell. Its form lies over another that a wider search found at its site. Its form is of a sort that in HSE06 is almost never as stable as charge +1, except in Ga-rich films with no In.", "r²SCAN": 0.53, "LAK": 0.51, "HSE06": 0.56}, {"member": "cell 4, site 127, In 15 (5 O and 1 H)", "note": "Its form is shallow in r²SCAN, and may ionise in a larger cell. Its form lies over another that a wider search found at its site. Its form is of a sort that in HSE06 is almost never as stable as charge +1, except in Ga-rich films with no In.", "LAK": 0.2}, {"member": "cell 5, site 72, In 11 (5 O and 1 H)", "note": "Its form is shallow in r²SCAN, and may ionise in a larger cell. Its form is of a sort that in HSE06 is almost never as stable as charge +1, except in Ga-rich films with no In.", "HSE06": -0.32}]}, {"quantity": "the Zn 2p shift of the nearest metal to an H on metal at charge −1 (with two electrons trapped on metals), with the hole, in eV", "methods_and_checks": ["Plane-wave PAW DFT in VASP 6.6.1, with the potentials In_d, Ga_d_GW, Zn, O and H, at 450 eV, in a periodic amorphous cell of about 72 metal atoms, made self-consistent at the one k-point (¼, ¼, ¼). Each run begins with a rough one in PBEsol, which in a charged cell gives a BRMIX warning, as it starts from neutral atoms. Every run is a single point at a structure that r²SCAN relaxed in our DFT code, in a cell that a learned potential had quenched. A defect's structure is a minimum from a search about one site. It needn't be the lowest there, nor its charge the stable one. The cell has one defect for about 100 O, and a uniform background cancels any charge. Its O are matched to the perfect film's by the least movement, which also names any vacant site, and a distance from the defect is from the nearest of that site and its H. r²SCAN and LAK are meta-GGAs, and HSE06 is a screened hybrid. A shift is a core electron's binding energy, as XPS sees it, less its element's mean in the perfect cell. An initial-state shift has no hole, and is that of the depth of r²SCAN's 1s level, for the metals too. A shift with the hole comes from the cost in total energy of taking an electron from one atom's O 1s, In 3d, Ga 2p or Zn 2p shell and out of the cell, while the valence electrons relax, without spin, and the atoms and the other core electrons are held. That cost less the 1s level's depth is set against its mean over eight O, or two atoms of that metal, drawn at random from the perfect cell, and the difference is added to the initial-state shift. A defect's cell is aligned with the perfect one on the levels of the half of the atoms that lie furthest from the defect. The atoms described are any hydroxyl's O, the nearest metal to any H on metal and, where electrons are trapped, the nearby metal or pair of metals whose spheres gain most s electrons in r²SCAN. Beside an H, those must also match the metals that hold the electrons in our DFT code. If that leaves no O or no metal, the most changed one is added, which is that within 4 Å whose 1s level the defect moves most, up or down. In, Ga and Zn count as bonded to O within 2.65, 2.35 and 2.5 Å, and to H within 2.45, 2.2 and 2.25, and H to O within 1.3. An initial-state shift can have the wrong sign beside a defect: in our first 450 or so defects, r²SCAN's hole added 0.4 to 1.0 eV at a hydroxyl, and took 0.3 to 1.0 eV from a metal with trapped electrons, 0.2 ± 0.1 from a hydride's metal and 0.1 ± 0.2 from an O beside a vacancy. Beside a charged defect that was alone, with no free carriers, the shifts would be roughly 0.2 eV higher for each positive charge and lower for each negative one, which can be 100% of them, and that isn't added. The few drawn atoms leave the zero of the shifts with a hole unsure by about 0.04 eV, or 8% of a shift of 0.5 eV. In five defects' cells, a cutoff of 600 eV or four k-points moved r²SCAN's shifts by at most 0.01 eV, or 2% of their mean size. Between gases, such shifts were within about 5% of those of PySCF with all electrons, though each metal had only two or three gases. No larger cell was tried, and no second code has repeated a film. Against hydroxyls' measured O 1s shifts in eight crystalline hydroxides and oxyhydroxides, r²SCAN's were 14% (0.16 eV) off on average, mostly too small, which passes our bar of 25%. LAK's and HSE06's were 12% off. In amorphous InGaZnO₄, ZnGa₂O₄ and ZnAl₂O₄, seven separations of O 1s from a metal's line, less the same in that metal's own oxide, were 92% (0.23 eV) off in r²SCAN, which misses that bar, though the sources themselves scatter by 0.1 to 0.3 eV. The shifts of metal–metal bonds in GaSe and InSe had the right sign and were 33% too small, but are too few for a test. No shift at a vacancy or a hydride was checked."], "members": [{"member": "cell 2, site 107, Zn 71 (3 O and 1 H)", "note": "Its form is shallow in r²SCAN, and may ionise in a larger cell. Its form lies over another that a wider search found at its site. Its form is of a sort that in HSE06 is almost never as stable as charge +1, except in Ga-rich films with no In.", "r²SCAN": -0.08, "LAK": -0.13}, {"member": "cell 2, site 73, from a later search, Zn 65 (3 O and 1 H)", "note": "Its form is of a sort that in HSE06 is almost never as stable as charge +1, except in Ga-rich films with no In.", "r²SCAN": -0.01, "LAK": -0.04, "HSE06": -0.05}, {"member": "cell 3, site 123, Zn 63 (3 O and 1 H)", "note": "Its form is shallow in r²SCAN, and may ionise in a larger cell. Its form lies over another that a wider search found at its site. Its form is of a sort that in HSE06 is almost never as stable as charge +1, except in Ga-rich films with no In.", "r²SCAN": 0.17, "LAK": 0.18, "HSE06": 0.2}, {"note": "Its form is shallow in r²SCAN, and may ionise in a larger cell. Its form lies over another that a wider search found at its site. Its form is of a sort that in HSE06 is almost never as stable as charge +1, except in Ga-rich films with no In.", "LAK": 0.13, "HSE06": 0.13}, {"member": "cell 4, site 132, Zn 53 (4 O and 1 H)", "note": "Its form is shallow in r²SCAN, and may ionise in a larger cell. Its form lies over another that a wider search found at its site. Its form is of a sort that in HSE06 is almost never as stable as charge +1, except in Ga-rich films with no In.", "r²SCAN": -0.34, "LAK": -0.32, "HSE06": -0.39}, {"member": "cell 4, site 132, from a later search, Zn 53 (3 O and 1 H)", "note": "Its form is shallow in r²SCAN, and may ionise in a larger cell. Its form is of a sort that in HSE06 is almost never as stable as charge +1, except in Ga-rich films with no In.", "r²SCAN": -0.17, "LAK": -0.18, "HSE06": -0.25}, {"member": "cell 5, site 151, Zn 48 (3 O and 1 H)", "note": "Its form lies over another that a wider search found at its site. Its form is of a sort that in HSE06 is almost never as stable as charge +1, except in Ga-rich films with no In.", "r²SCAN": -0.25}, {"member": "cell 6, site 136, Zn 71 (3 O and 1 H)", "note": "Its form is shallow in r²SCAN, and may ionise in a larger cell. Its form is of a sort that in HSE06 is almost never as stable as charge +1, except in Ga-rich films with no In.", "LAK": -0.23, "HSE06": -0.23}]}, {"quantity": "the Zn 2p shift of the nearest metal to an H on metal at charge +1, with the hole, in eV", "methods_and_checks": ["Plane-wave PAW DFT in VASP 6.6.1, with the potentials In_d, Ga_d_GW, Zn, O and H, at 450 eV, in a periodic amorphous cell of about 72 metal atoms, made self-consistent at the one k-point (¼, ¼, ¼). Each run begins with a rough one in PBEsol, which in a charged cell gives a BRMIX warning, as it starts from neutral atoms. Every run is a single point at a structure that r²SCAN relaxed in our DFT code, in a cell that a learned potential had quenched. A defect's structure is a minimum from a search about one site. It needn't be the lowest there, nor its charge the stable one. The cell has one defect for about 100 O, and a uniform background cancels any charge. Its O are matched to the perfect film's by the least movement, which also names any vacant site, and a distance from the defect is from the nearest of that site and its H. r²SCAN and LAK are meta-GGAs, and HSE06 is a screened hybrid. A shift is a core electron's binding energy, as XPS sees it, less its element's mean in the perfect cell. An initial-state shift has no hole, and is that of the depth of r²SCAN's 1s level, for the metals too. A shift with the hole comes from the cost in total energy of taking an electron from one atom's O 1s, In 3d, Ga 2p or Zn 2p shell and out of the cell, while the valence electrons relax, without spin, and the atoms and the other core electrons are held. That cost less the 1s level's depth is set against its mean over eight O, or two atoms of that metal, drawn at random from the perfect cell, and the difference is added to the initial-state shift. A defect's cell is aligned with the perfect one on the levels of the half of the atoms that lie furthest from the defect. The atoms described are any hydroxyl's O, the nearest metal to any H on metal and, where electrons are trapped, the nearby metal or pair of metals whose spheres gain most s electrons in r²SCAN. Beside an H, those must also match the metals that hold the electrons in our DFT code. If that leaves no O or no metal, the most changed one is added, which is that within 4 Å whose 1s level the defect moves most, up or down. In, Ga and Zn count as bonded to O within 2.65, 2.35 and 2.5 Å, and to H within 2.45, 2.2 and 2.25, and H to O within 1.3. An initial-state shift can have the wrong sign beside a defect: in our first 450 or so defects, r²SCAN's hole added 0.4 to 1.0 eV at a hydroxyl, and took 0.3 to 1.0 eV from a metal with trapped electrons, 0.2 ± 0.1 from a hydride's metal and 0.1 ± 0.2 from an O beside a vacancy. Beside a charged defect that was alone, with no free carriers, the shifts would be roughly 0.2 eV higher for each positive charge and lower for each negative one, which can be 100% of them, and that isn't added. The few drawn atoms leave the zero of the shifts with a hole unsure by about 0.04 eV, or 8% of a shift of 0.5 eV. In five defects' cells, a cutoff of 600 eV or four k-points moved r²SCAN's shifts by at most 0.01 eV, or 2% of their mean size. Between gases, such shifts were within about 5% of those of PySCF with all electrons, though each metal had only two or three gases. No larger cell was tried, and no second code has repeated a film. Against hydroxyls' measured O 1s shifts in eight crystalline hydroxides and oxyhydroxides, r²SCAN's were 14% (0.16 eV) off on average, mostly too small, which passes our bar of 25%. LAK's and HSE06's were 12% off. In amorphous InGaZnO₄, ZnGa₂O₄ and ZnAl₂O₄, seven separations of O 1s from a metal's line, less the same in that metal's own oxide, were 92% (0.23 eV) off in r²SCAN, which misses that bar, though the sources themselves scatter by 0.1 to 0.3 eV. The shifts of metal–metal bonds in GaSe and InSe had the right sign and were 33% too small, but are too few for a test. No shift at a vacancy or a hydride was checked."], "members": [{"member": "cell 2, site 107, Zn 71 (4 O and 1 H)", "note": "Its form leaves a lasting rearrangement of the film.", "r²SCAN": 0.46, "LAK": 0.45, "HSE06": 0.45}, {"member": "cell 3, site 123, Zn 49 (3 O and 1 H)", "r²SCAN": 0.32}, {"member": "cell 4, site 80, Zn 64 (3 O and 1 H)", "r²SCAN": 0.48, "LAK": 0.51, "HSE06": 0.46}]}, {"quantity": "the In 3d shift of the nearest metal to an H on metal at charge +1, with the hole, in eV", "methods_and_checks": ["Plane-wave PAW DFT in VASP 6.6.1, with the potentials In_d, Ga_d_GW, Zn, O and H, at 450 eV, in a periodic amorphous cell of about 72 metal atoms, made self-consistent at the one k-point (¼, ¼, ¼). Each run begins with a rough one in PBEsol, which in a charged cell gives a BRMIX warning, as it starts from neutral atoms. Every run is a single point at a structure that r²SCAN relaxed in our DFT code, in a cell that a learned potential had quenched. A defect's structure is a minimum from a search about one site. It needn't be the lowest there, nor its charge the stable one. The cell has one defect for about 100 O, and a uniform background cancels any charge. Its O are matched to the perfect film's by the least movement, which also names any vacant site, and a distance from the defect is from the nearest of that site and its H. r²SCAN and LAK are meta-GGAs, and HSE06 is a screened hybrid. A shift is a core electron's binding energy, as XPS sees it, less its element's mean in the perfect cell. An initial-state shift has no hole, and is that of the depth of r²SCAN's 1s level, for the metals too. A shift with the hole comes from the cost in total energy of taking an electron from one atom's O 1s, In 3d, Ga 2p or Zn 2p shell and out of the cell, while the valence electrons relax, without spin, and the atoms and the other core electrons are held. That cost less the 1s level's depth is set against its mean over eight O, or two atoms of that metal, drawn at random from the perfect cell, and the difference is added to the initial-state shift. A defect's cell is aligned with the perfect one on the levels of the half of the atoms that lie furthest from the defect. The atoms described are any hydroxyl's O, the nearest metal to any H on metal and, where electrons are trapped, the nearby metal or pair of metals whose spheres gain most s electrons in r²SCAN. Beside an H, those must also match the metals that hold the electrons in our DFT code. If that leaves no O or no metal, the most changed one is added, which is that within 4 Å whose 1s level the defect moves most, up or down. In, Ga and Zn count as bonded to O within 2.65, 2.35 and 2.5 Å, and to H within 2.45, 2.2 and 2.25, and H to O within 1.3. An initial-state shift can have the wrong sign beside a defect: in our first 450 or so defects, r²SCAN's hole added 0.4 to 1.0 eV at a hydroxyl, and took 0.3 to 1.0 eV from a metal with trapped electrons, 0.2 ± 0.1 from a hydride's metal and 0.1 ± 0.2 from an O beside a vacancy. Beside a charged defect that was alone, with no free carriers, the shifts would be roughly 0.2 eV higher for each positive charge and lower for each negative one, which can be 100% of them, and that isn't added. The few drawn atoms leave the zero of the shifts with a hole unsure by about 0.04 eV, or 8% of a shift of 0.5 eV. In five defects' cells, a cutoff of 600 eV or four k-points moved r²SCAN's shifts by at most 0.01 eV, or 2% of their mean size. Between gases, such shifts were within about 5% of those of PySCF with all electrons, though each metal had only two or three gases. No larger cell was tried, and no second code has repeated a film. Against hydroxyls' measured O 1s shifts in eight crystalline hydroxides and oxyhydroxides, r²SCAN's were 14% (0.16 eV) off on average, mostly too small, which passes our bar of 25%. LAK's and HSE06's were 12% off. In amorphous InGaZnO₄, ZnGa₂O₄ and ZnAl₂O₄, seven separations of O 1s from a metal's line, less the same in that metal's own oxide, were 92% (0.23 eV) off in r²SCAN, which misses that bar, though the sources themselves scatter by 0.1 to 0.3 eV. The shifts of metal–metal bonds in GaSe and InSe had the right sign and were 33% too small, but are too few for a test. No shift at a vacancy or a hydride was checked."], "members": [{"member": "cell 2, site 113, In 14 (4 O and 1 H)", "r²SCAN": 0.09, "LAK": 0.06, "HSE06": 0.11}, {"member": "cell 2, site 73, In 6 (4 O and 1 H)", "r²SCAN": 0.49, "LAK": 0.46, "HSE06": 0.54}, {"member": "cell 3, site 76, In 27 (5 O and 1 H)"}, {"member": "cell 4, site 127, In 4 (5 O and 1 H)", "r²SCAN": -0.03, "LAK": -0.04, "HSE06": -0.04}, {"member": "cell 4, site 132, In 6 (4 O and 1 H)", "r²SCAN": -0.08, "HSE06": -0.07}, {"member": "cell 5, site 151, In 30 (4 O and 1 H)", "r²SCAN": 0.68, "LAK": 0.7, "HSE06": 0.71}, {"member": "cell 5, site 72, In 12 (5 O and 1 H)", "HSE06": -0.3}]}]}